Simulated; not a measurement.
{"series": "Ions by the loss of iPr from M(iPr)3, in the gas", "what_changes": "the central atom, M", "about": "These values are gathered from the members' own records, and the series may have further members that aren't given here. A pair of members is compared in the methods that have both. The methods disagree on it if two put it in opposite orders, each by more than any stated margin, and it's otherwise too close to tell if one is within that margin. Signs are counted likewise. A percentage is null where the mean size is within the margin. Agreement between methods doesn't show that they're right.", "quantities": [{"quantity": "the threshold at 0 K of dissociative attachment, with the electron on what is lost, in eV", "methods_and_checks": ["A threshold is the least energy that an electron has to bring for the parts at rest, with no barrier or resonance calculated, and a negative one means that the step gives out energy. Single points in PySCF, in a triple-zeta basis with diffuse functions (quadruple zeta for CCSD(T)), on ωB97X-D3(BJ) structures, with a shared spin–orbit shift and, unless the value is vertical, zero-point energy. A member may never have been made. Each ion has the lowest form that any start reached. Other isomers weren't searched for, and may lie lower. Thresholds of attachment aren't checked against measurements."], "members": [{"member": "e⁻ + B(iPr)3 → B(iPr)2 + iPr⁻", "ωB97M-V": 4.45, "PBE0-D3(BJ)": 4.3, "r²SCAN-D4": 4.1, "B2GP-PLYP-D3(BJ)": 4.36}, {"member": "e⁻ + Al(iPr)3 → Al(iPr)2 + iPr⁻", "ωB97M-V": 3.39, "PBE0-D3(BJ)": 3.23, "r²SCAN-D4": 3.1, "B2GP-PLYP-D3(BJ)": 3.31, "CCSD(T)": 3.28}, {"member": "e⁻ + Ga(iPr)3 → Ga(iPr)2 + iPr⁻", "ωB97M-V": 3.05, "PBE0-D3(BJ)": 3.01, "r²SCAN-D4": 2.88, "B2GP-PLYP-D3(BJ)": 3.1}, {"member": "e⁻ + In(iPr)3 → In(iPr)2 + iPr⁻", "ωB97M-V": 2.52, "PBE0-D3(BJ)": 2.45, "r²SCAN-D4": 2.27, "B2GP-PLYP-D3(BJ)": 2.53}, {"member": "e⁻ + Si(iPr)3 → Si(iPr)2 + iPr⁻", "ωB97M-V": 2.52, "PBE0-D3(BJ)": 2.8, "r²SCAN-D4": 2.78, "B2GP-PLYP-D3(BJ)": 2.73}, {"member": "e⁻ + P(iPr)3 → P(iPr)2 + iPr⁻", "ωB97M-V": 3.1, "PBE0-D3(BJ)": 3.02, "r²SCAN-D4": 2.82, "B2GP-PLYP-D3(BJ)": 3.04}, {"member": "e⁻ + As(iPr)3 → As(iPr)2 + iPr⁻", "ωB97M-V": 2.73, "PBE0-D3(BJ)": 2.73, "r²SCAN-D4": 2.56, "B2GP-PLYP-D3(BJ)": 2.75}], "agreement": {"margin": 0.05, "all methods": {"on_each_member's_sign": {"agree": 7, "disagree": 0}, "on_each_pair's_order": {"agree": 17, "disagree": 1, "too_close_to_tell": 3}}, "PBE0-D3(BJ) against ωB97M-V": {"on_each_member's_sign": {"agree": 7, "disagree": 0}, "on_each_pair's_order": {"agree": 18, "disagree": 1, "too_close_to_tell": 2}, "mean_difference": -0.0314, "mean_absolute_difference_as_percent_of_the_mean_size": 3.6, "mean_absolute_difference_in_changes_between_members_as_percent_of_their_mean_size": 21.0}, "r²SCAN-D4 against ωB97M-V": {"on_each_member's_sign": {"agree": 7, "disagree": 0}, "on_each_pair's_order": {"agree": 17, "disagree": 1, "too_close_to_tell": 3}, "mean_difference": -0.179, "mean_absolute_difference_as_percent_of_the_mean_size": 8.1, "mean_absolute_difference_in_changes_between_members_as_percent_of_their_mean_size": 27.6}, "B2GP-PLYP-D3(BJ) against ωB97M-V": {"on_each_member's_sign": {"agree": 7, "disagree": 0}, "on_each_pair's_order": {"agree": 18, "disagree": 0, "too_close_to_tell": 3}, "mean_difference": 0.00857, "mean_absolute_difference_as_percent_of_the_mean_size": 2.4, "mean_absolute_difference_in_changes_between_members_as_percent_of_their_mean_size": 15.7}}}, {"quantity": "the threshold at 0 K of dissociative ionisation, in eV", "methods_and_checks": ["A threshold is the least energy that an electron has to bring for the parts at rest, with no barrier or resonance calculated, and a negative one means that the step gives out energy. Single points in PySCF, in a triple-zeta basis with diffuse functions (quadruple zeta for CCSD(T)), on ωB97X-D3(BJ) structures, with a shared spin–orbit shift and, unless the value is vertical, zero-point energy. A member may never have been made. Each ion has the lowest form that any start reached. Other isomers weren't searched for, and may lie lower. The check that follows covers only the members that are marked as within it. On 16 measured thresholds of dissociative ionisation (of halomethanes, three hydrides and three carbonyls), ωB97M-V is off by a mean of 0.25 eV (2.1%), which passes the limit of 3% that was set beforehand, as do its trends."], "members": [{"member": "e⁻ + B(iPr)3 → B(iPr)2⁺ + iPr + 2 e⁻", "ωB97M-V": 9.72, "PBE0-D3(BJ)": 9.6, "r²SCAN-D4": 9.45, "B2GP-PLYP-D3(BJ)": 9.66}, {"member": "e⁻ + Al(iPr)3 → Al(iPr)2⁺ + iPr + 2 e⁻", "ωB97M-V": 8.92, "PBE0-D3(BJ)": 8.79, "r²SCAN-D4": 8.72, "B2GP-PLYP-D3(BJ)": 8.85, "CCSD(T)": 9.03}, {"member": "e⁻ + Ga(iPr)3 → Ga(iPr)2⁺ + iPr + 2 e⁻", "ωB97M-V": 8.41, "PBE0-D3(BJ)": 8.23, "r²SCAN-D4": 8.17, "B2GP-PLYP-D3(BJ)": 8.37}, {"member": "e⁻ + In(iPr)3 → In(iPr)2⁺ + iPr + 2 e⁻", "ωB97M-V": 7.81, "PBE0-D3(BJ)": 7.58, "r²SCAN-D4": 7.45, "B2GP-PLYP-D3(BJ)": 7.69}, {"member": "e⁻ + Si(iPr)3 → Si(iPr)2⁺ + iPr + 2 e⁻", "ωB97M-V": 9.55, "PBE0-D3(BJ)": 9.49, "r²SCAN-D4": 9.39, "B2GP-PLYP-D3(BJ)": 9.6}, {"member": "e⁻ + P(iPr)3 → P(iPr)2⁺ + iPr + 2 e⁻", "ωB97M-V": 9.83, "PBE0-D3(BJ)": 9.71, "r²SCAN-D4": 9.58, "B2GP-PLYP-D3(BJ)": 9.87}, {"member": "e⁻ + As(iPr)3 → As(iPr)2⁺ + iPr + 2 e⁻", "ωB97M-V": 9.57, "PBE0-D3(BJ)": 9.44, "r²SCAN-D4": 9.34, "B2GP-PLYP-D3(BJ)": 9.6}], "agreement": {"margin": 0.05, "all methods": {"on_each_member's_sign": {"agree": 7, "disagree": 0}, "on_each_pair's_order": {"agree": 20, "disagree": 0, "too_close_to_tell": 1}}, "PBE0-D3(BJ) against ωB97M-V": {"on_each_member's_sign": {"agree": 7, "disagree": 0}, "on_each_pair's_order": {"agree": 20, "disagree": 0, "too_close_to_tell": 1}, "mean_difference": -0.139, "mean_absolute_difference_as_percent_of_the_mean_size": 1.5, "mean_absolute_difference_in_changes_between_members_as_percent_of_their_mean_size": 6.9}, "r²SCAN-D4 against ωB97M-V": {"on_each_member's_sign": {"agree": 7, "disagree": 0}, "on_each_pair's_order": {"agree": 20, "disagree": 0, "too_close_to_tell": 1}, "mean_difference": -0.244, "mean_absolute_difference_as_percent_of_the_mean_size": 2.7, "mean_absolute_difference_in_changes_between_members_as_percent_of_their_mean_size": 8.1}, "B2GP-PLYP-D3(BJ) against ωB97M-V": {"on_each_member's_sign": {"agree": 7, "disagree": 0}, "on_each_pair's_order": {"agree": 20, "disagree": 0, "too_close_to_tell": 1}, "mean_difference": -0.0243, "mean_absolute_difference_as_percent_of_the_mean_size": 0.6, "mean_absolute_difference_in_changes_between_members_as_percent_of_their_mean_size": 8.8}}}, {"quantity": "the threshold at 0 K of dissociative attachment, with the electron on what remains, in eV", "methods_and_checks": ["A threshold is the least energy that an electron has to bring for the parts at rest, with no barrier or resonance calculated, and a negative one means that the step gives out energy. Single points in PySCF, in a triple-zeta basis with diffuse functions (quadruple zeta for CCSD(T)), on ωB97X-D3(BJ) structures, with a shared spin–orbit shift and, unless the value is vertical, zero-point energy. A member may never have been made. Each ion has the lowest form that any start reached. Other isomers weren't searched for, and may lie lower. Thresholds of attachment aren't checked against measurements."], "members": [{"member": "e⁻ + B(iPr)3 → B(iPr)2⁻ + iPr", "ωB97M-V": 3.87, "PBE0-D3(BJ)": 3.79, "r²SCAN-D4": 3.59, "B2GP-PLYP-D3(BJ)": 3.86}, {"member": "e⁻ + Al(iPr)3 → Al(iPr)2⁻ + iPr", "ωB97M-V": 1.99, "PBE0-D3(BJ)": 1.87, "r²SCAN-D4": 1.75, "B2GP-PLYP-D3(BJ)": 1.98, "CCSD(T)": 1.9}, {"member": "e⁻ + Ga(iPr)3 → Ga(iPr)2⁻ + iPr", "ωB97M-V": 1.63, "PBE0-D3(BJ)": 1.59, "r²SCAN-D4": 1.42, "B2GP-PLYP-D3(BJ)": 1.69}, {"member": "e⁻ + In(iPr)3 → In(iPr)2⁻ + iPr", "ωB97M-V": 0.86, "PBE0-D3(BJ)": 0.77, "r²SCAN-D4": 0.56, "B2GP-PLYP-D3(BJ)": 0.83}, {"member": "e⁻ + Si(iPr)3 → Si(iPr)2⁻ + iPr", "ωB97M-V": 1.65, "PBE0-D3(BJ)": 1.62, "r²SCAN-D4": 1.45, "B2GP-PLYP-D3(BJ)": 1.69}, {"member": "e⁻ + P(iPr)3 → P(iPr)2⁻ + iPr", "ωB97M-V": 1.87, "PBE0-D3(BJ)": 1.81, "r²SCAN-D4": 1.59, "B2GP-PLYP-D3(BJ)": 1.85}, {"member": "e⁻ + As(iPr)3 → As(iPr)2⁻ + iPr", "ωB97M-V": 1.5, "PBE0-D3(BJ)": 1.47, "r²SCAN-D4": 1.26, "B2GP-PLYP-D3(BJ)": 1.51}], "agreement": {"margin": 0.05, "all methods": {"on_each_member's_sign": {"agree": 7, "disagree": 0}, "on_each_pair's_order": {"agree": 20, "disagree": 0, "too_close_to_tell": 1}}, "PBE0-D3(BJ) against ωB97M-V": {"on_each_member's_sign": {"agree": 7, "disagree": 0}, "on_each_pair's_order": {"agree": 20, "disagree": 0, "too_close_to_tell": 1}, "mean_difference": -0.0643, "mean_absolute_difference_as_percent_of_the_mean_size": 3.4, "mean_absolute_difference_in_changes_between_members_as_percent_of_their_mean_size": 4.2}, "r²SCAN-D4 against ωB97M-V": {"on_each_member's_sign": {"agree": 7, "disagree": 0}, "on_each_pair's_order": {"agree": 20, "disagree": 0, "too_close_to_tell": 1}, "mean_difference": -0.25, "mean_absolute_difference_as_percent_of_the_mean_size": 13.1, "mean_absolute_difference_in_changes_between_members_as_percent_of_their_mean_size": 4.7}, "B2GP-PLYP-D3(BJ) against ωB97M-V": {"on_each_member's_sign": {"agree": 7, "disagree": 0}, "on_each_pair's_order": {"agree": 20, "disagree": 0, "too_close_to_tell": 1}, "mean_difference": 0.00571, "mean_absolute_difference_as_percent_of_the_mean_size": 1.3, "mean_absolute_difference_in_changes_between_members_as_percent_of_their_mean_size": 4.0}}}]}